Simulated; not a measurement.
{"formula": "LaAl12O19", "space_group": "P6_3mc", "property": "Raman spectrum", "method": {"name": "harmonic modes at Γ, from force constants by displacements in r²SCAN", "program": "The DFT code, with our own scripts for the modes and their symmetries", "known_error": "In our tests on 8 metals, half of 23 measured Raman lines were met within 2.1%, but three were 13 to 15% off."}, "notes": ["Only a few kinds of bond are examined in naming a mode's motion, so it may also stretch others.", "The lines' areas aren't calculated.", "The magnetic order has less symmetry than the atoms, and the modes are averaged over its domains, so any splitting that it causes is left out.", "Scattering by magnons is left out.", "The k-points can move a metal's low modes far: in our tests a denser mesh raised one by half in one metal, and made a large imaginary one real in another.", "The remaining notes are on the crystal's structure and ground state.", "Without a U, r²SCAN can turn an insulating oxide or halide with moments into a metal.", "r²SCAN can give a metal moments that are too large, or that the real one lacks, and can choose the wrong order."], "caution": "Some of these results are doubtful; see the notes after them.", "structure": {"cell": {"a": 5.584, "c": 22.158}, "sites": [["La", "2b", "1/3", "2/3", -0.0001], ["Al", "2a", 0, 0, 0.0149], ["Al", "2a", 0, 0, 0.2513], ["Al", "2b", "1/3", "2/3", 0.2781], ["Al", "2b", "1/3", "2/3", 0.4416], ["Al", "2b", "1/3", "2/3", 0.5612], ["Al", "2b", "1/3", "2/3", 0.7244], ["Al", "6c", 0.1673, 0.8327, 0.8593], ["Al", "6c", 0.1692, 0.8308, 0.1438], ["O", "2a", 0, 0, 0.1019], ["O", "2a", 0, 0, 0.3968], ["O", "2b", "1/3", "2/3", 0.1956], ["O", "2b", "1/3", "2/3", 0.8069], ["O", "6c", 0.1545, 0.8455, 0.6985], ["O", "6c", 0.1557, 0.8443, 0.3023], ["O", "6c", 0.1815, 0.8185, 0.5022], ["O", "6c", 0.4968, 0.5032, 0.1028], ["O", "6c", 0.4969, 0.5031, 0.9002]], "relaxed_in": "r²SCAN", "starting_structure": "a calculated one from the Materials Project"}, "values": {"lines_allowed_by_symmetry": 87, "strongest_line_cm-1": null, "strongest_line_percent_of_area": null, "strongest_line_efficiency_1e-9_per_cm_per_sr": null, "total_efficiency_1e-9_per_cm_per_sr": null, "lines": [{"frequency_cm-1": 68, "symmetry": "E2", "kinetic_energy_and_motion": "La 56%, Al 24%, O 20%"}, {"frequency_cm-1": 75, "symmetry": "E2", "kinetic_energy_and_motion": "Al 50%, O 46%"}, {"frequency_cm-1": 101, "symmetry": "E1", "kinetic_energy_and_motion": "La 77%"}, {"frequency_cm-1": 124, "symmetry": "E2", "kinetic_energy_and_motion": "La 37%, O 32%, Al 31%"}, {"frequency_cm-1": 130, "symmetry": "A1", "kinetic_energy_and_motion": "La 79%"}, {"frequency_cm-1": 136, "symmetry": "E1", "kinetic_energy_and_motion": "Al 53%, O 46%"}, {"frequency_cm-1": 198, "symmetry": "E1", "kinetic_energy_and_motion": "O 51%, Al 47%"}, {"frequency_cm-1": 205, "symmetry": "A1", "kinetic_energy_and_motion": "Al 67%, O 31%"}, {"frequency_cm-1": 224, "symmetry": "E2", "kinetic_energy_and_motion": "O 55%, Al 44%"}, {"frequency_cm-1": 234, "symmetry": "E2", "kinetic_energy_and_motion": "O 52%, Al 48%"}, {"frequency_cm-1": 254, "symmetry": "E1", "kinetic_energy_and_motion": "O 63%, Al 37%"}, {"frequency_cm-1": 276, "symmetry": "A1", "kinetic_energy_and_motion": "Al 56%, O 44%"}, {"frequency_cm-1": 281, "symmetry": "E2", "kinetic_energy_and_motion": "Al 61%, O 39%"}, {"frequency_cm-1": 283, "symmetry": "E1", "kinetic_energy_and_motion": "O 52%, Al 48%"}, {"frequency_cm-1": 287, "symmetry": "E2", "kinetic_energy_and_motion": "O 53%, Al 46%"}, {"frequency_cm-1": 291, "symmetry": "E1", "kinetic_energy_and_motion": "Al 69%, O 30%"}, {"frequency_cm-1": 313, "symmetry": "A1", "kinetic_energy_and_motion": "Al 68%, O 32%"}, {"frequency_cm-1": 315, "symmetry": "E1", "kinetic_energy_and_motion": "Al 71%, O 29%"}, {"frequency_cm-1": 317, "symmetry": "E2", "kinetic_energy_and_motion": "Al 65%, O 35%"}, {"frequency_cm-1": 323, "symmetry": "E2", "kinetic_energy_and_motion": "O 51%, Al 49%"}, {"frequency_cm-1": 324, "symmetry": "E1", "kinetic_energy_and_motion": "Al 60%, O 40%"}, {"frequency_cm-1": 325, "symmetry": "A1", "kinetic_energy_and_motion": "Al 63%, O 37%"}, {"frequency_cm-1": 329, "symmetry": "E2", "kinetic_energy_and_motion": "Al 71%, O 29%"}, {"frequency_cm-1": 336, "symmetry": "E1", "kinetic_energy_and_motion": "O 55%, Al 45%"}, {"frequency_cm-1": 340, "symmetry": "E1", "kinetic_energy_and_motion": "O 56%, Al 44%"}, {"frequency_cm-1": 345, "symmetry": "A1", "kinetic_energy_and_motion": "Al 69%, O 31%"}, {"frequency_cm-1": 348, "symmetry": "E2", "kinetic_energy_and_motion": "O 79%, Al 21%"}, {"frequency_cm-1": 351, "symmetry": "E1", "kinetic_energy_and_motion": "O 74%, Al 26%"}, {"frequency_cm-1": 357, "symmetry": "E2", "kinetic_energy_and_motion": "O 58%, Al 42%"}, {"frequency_cm-1": 366, "symmetry": "E1", "kinetic_energy_and_motion": "O 55%, Al 45%"}, {"frequency_cm-1": 377, "symmetry": "E2", "kinetic_energy_and_motion": "O 50%, Al 49%"}, {"frequency_cm-1": 380, "symmetry": "E1", "kinetic_energy_and_motion": "O 71%, Al 29%"}, {"frequency_cm-1": 381, "symmetry": "E2", "kinetic_energy_and_motion": "O 73%, Al 27%"}, {"frequency_cm-1": 400, "symmetry": "E2", "kinetic_energy_and_motion": "O 67%, Al 32%"}, {"frequency_cm-1": 404, "symmetry": "E1", "kinetic_energy_and_motion": "O 56%, Al 44%"}, {"frequency_cm-1": 417, "symmetry": "E2", "kinetic_energy_and_motion": "O 66%, Al 34%"}, {"frequency_cm-1": 420, "symmetry": "E1", "kinetic_energy_and_motion": "O 84%, Al 16%"}, {"frequency_cm-1": 422, "symmetry": "A1", "kinetic_energy_and_motion": "O 59%, Al 41%"}, {"frequency_cm-1": 431, "symmetry": "E2", "kinetic_energy_and_motion": "O 53%, Al 47%"}, {"frequency_cm-1": 445, "symmetry": "A1", "kinetic_energy_and_motion": "O 62%, Al 38%"}, {"frequency_cm-1": 451, "symmetry": "E1", "kinetic_energy_and_motion": "O 61%, Al 39%"}, {"frequency_cm-1": 454, "symmetry": "E1", "kinetic_energy_and_motion": "O 52%, Al 47%"}, {"frequency_cm-1": 467, "symmetry": "A1", "kinetic_energy_and_motion": "O 80%, Al 20%"}, {"frequency_cm-1": 472, "symmetry": "E2", "kinetic_energy_and_motion": "O 65%, Al 35%"}, {"frequency_cm-1": 491, "symmetry": "A1", "kinetic_energy_and_motion": "Al 57%, O 43%"}, {"frequency_cm-1": 501, "symmetry": "E2", "kinetic_energy_and_motion": "O 72%, Al 28%; stretches Al–O"}, {"frequency_cm-1": 501, "symmetry": "E1", "kinetic_energy_and_motion": "O 79%, Al 21%"}, {"frequency_cm-1": 503, "symmetry": "E2", "kinetic_energy_and_motion": "O 72%, Al 28%; stretches Al–O"}, {"frequency_cm-1": 506, "symmetry": "A1", "kinetic_energy_and_motion": "O 56%, Al 44%"}, {"frequency_cm-1": 510, "symmetry": "E1", "kinetic_energy_and_motion": "O 57%, Al 43%; stretches Al–O"}, {"frequency_cm-1": 534, "symmetry": "E1", "kinetic_energy_and_motion": "O 76%, Al 24%"}, {"frequency_cm-1": 535, "symmetry": "E2", "kinetic_energy_and_motion": "O 74%, Al 26%"}, {"frequency_cm-1": 536, "symmetry": "A1", "kinetic_energy_and_motion": "O 65%, Al 34%; stretches Al–O"}, {"frequency_cm-1": 552, "symmetry": "E1", "kinetic_energy_and_motion": "O 64%, Al 36%; stretches Al–O"}, {"frequency_cm-1": 552, "symmetry": "A1", "kinetic_energy_and_motion": "Al 55%, O 45%; stretches Al–O"}, {"frequency_cm-1": 553, "symmetry": "E2", "kinetic_energy_and_motion": "O 64%, Al 36%; stretches Al–O"}, {"frequency_cm-1": 582, "symmetry": "E1", "kinetic_energy_and_motion": "O 54%, Al 46%"}, {"frequency_cm-1": 587, "symmetry": "E2", "kinetic_energy_and_motion": "Al 50%, O 50%"}, {"frequency_cm-1": 590, "symmetry": "E2", "kinetic_energy_and_motion": "Al 60%, O 40%"}, {"frequency_cm-1": 592, "symmetry": "E1", "kinetic_energy_and_motion": "Al 59%, O 41%"}, {"frequency_cm-1": 604, "symmetry": "E1", "kinetic_energy_and_motion": "O 67%, Al 33%; stretches Al–O"}, {"frequency_cm-1": 604, "symmetry": "E2", "kinetic_energy_and_motion": "O 67%, Al 33%; stretches Al–O"}, {"frequency_cm-1": 623, "symmetry": "A1", "kinetic_energy_and_motion": "O 81%, Al 19%; stretches Al–O"}, {"frequency_cm-1": 636, "symmetry": "E2", "kinetic_energy_and_motion": "O 78%, Al 22%; stretches Al–O"}, {"frequency_cm-1": 637, "symmetry": "E1", "kinetic_energy_and_motion": "O 77%, Al 23%; stretches Al–O"}, {"frequency_cm-1": 649, "symmetry": "A1", "kinetic_energy_and_motion": "Al 63%, O 37%; stretches Al–O"}, {"frequency_cm-1": 653, "symmetry": "E1", "kinetic_energy_and_motion": "O 82%, Al 18%; stretches Al–O"}, {"frequency_cm-1": 653, "symmetry": "E2", "kinetic_energy_and_motion": "O 81%, Al 19%; stretches Al–O"}, {"frequency_cm-1": 655, "symmetry": "A1", "kinetic_energy_and_motion": "O 68%, Al 32%; stretches Al–O"}, {"frequency_cm-1": 660, "symmetry": "E2", "kinetic_energy_and_motion": "O 74%, Al 26%; stretches Al–O"}, {"frequency_cm-1": 661, "symmetry": "E1", "kinetic_energy_and_motion": "O 71%, Al 29%; stretches Al–O"}, {"frequency_cm-1": 667, "symmetry": "A1", "kinetic_energy_and_motion": "O 53%, Al 47%; stretches Al–O"}, {"frequency_cm-1": 673, "symmetry": "E2", "kinetic_energy_and_motion": "O 77%, Al 23%; stretches Al–O"}, {"frequency_cm-1": 674, "symmetry": "E1", "kinetic_energy_and_motion": "O 77%, Al 23%; stretches Al–O"}, {"frequency_cm-1": 686, "symmetry": "A1", "kinetic_energy_and_motion": "Al 57%, O 43%; stretches Al–O"}, {"frequency_cm-1": 697, "symmetry": "E1", "kinetic_energy_and_motion": "O 71%, Al 29%; stretches Al–O"}, {"frequency_cm-1": 698, "symmetry": "E2", "kinetic_energy_and_motion": "O 72%, Al 28%; stretches Al–O"}, {"frequency_cm-1": 705, "symmetry": "A1", "kinetic_energy_and_motion": "Al 57%, O 42%; stretches Al–O"}, {"frequency_cm-1": 710, "symmetry": "E1", "kinetic_energy_and_motion": "O 80%, Al 20%; stretches Al–O"}, {"frequency_cm-1": 711, "symmetry": "E2", "kinetic_energy_and_motion": "O 76%, Al 24%; stretches Al–O"}, {"frequency_cm-1": 723, "symmetry": "E2", "kinetic_energy_and_motion": "O 83%, Al 17%; stretches Al–O"}, {"frequency_cm-1": 724, "symmetry": "E1", "kinetic_energy_and_motion": "O 80%, Al 20%; stretches Al–O"}, {"frequency_cm-1": 744, "symmetry": "A1", "kinetic_energy_and_motion": "O 95%; stretches Al–O"}, {"frequency_cm-1": 751, "symmetry": "A1", "kinetic_energy_and_motion": "O 90%; stretches Al–O"}, {"frequency_cm-1": 776, "symmetry": "A1", "kinetic_energy_and_motion": "O 88%; stretches Al–O"}, {"frequency_cm-1": 801, "symmetry": "A1", "kinetic_energy_and_motion": "O 85%; stretches Al–O"}, {"frequency_cm-1": 806, "symmetry": "A1", "kinetic_energy_and_motion": "O 85%, Al 15%; stretches Al–O"}], "optical_modes_by_where_symmetry_allows_them": {"Raman": "32E2", "Raman and infrared": "24A1 + 31E1", "neither Raman nor infrared": "7A2 + 25B1 + 7B2"}}, "ground_state": {"method": "r²SCAN", "program": "dft", "energy_above_hull_meV_per_atom": 68, "magnetic_order": "ferromagnetic", "kind_of_order_is_decided_in_this_method": false}, "notes_on_the_results": {"notes": ["In r²SCAN the crystal has no gap, so any laser would be in resonance.", "Its harmonic spectrum, by frozen waves, has a mode of 406i cm⁻¹ at M, so the crystal may distort at 0 K, and all of this is for the undistorted structure. r²SCAN can invent an imaginary mode in a magnetic metal: in our test it gave a stable ferromagnet (hcp Co) a large one, in two programs.", "The remaining notes are on the crystal's structure and ground state.", "The magnetic order is undecided, since the lowest states are too close to rank with confidence.", "A distortion to a lower symmetry strains the crystal by up to 0.6% and shifts atoms by up to 0.08 Å, which is averaged out in the structure that is given.", "The ground state's Fermi level lies about 0.8 eV above a gap of about 5.7 eV, with 2 electrons between them for every 64 atoms."]}, "run_times": {"this_property": ["r²SCAN finite-difference Γ-point phonons with their ground state (64 atoms, 168 k-points, spin-polarised): 8.9 h on 16 vCPUs (AMD EPYC)."]}}